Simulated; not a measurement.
{"formula": "V2WO8", "space_group": "Cm", "property": "spin–orbit splittings at the band edges", "method": {"name": "r²SCAN with spin–orbit coupling", "program": "dft", "known_error": "In our tests on 11 semiconductors with no atom heavier than tellurium, r²SCAN's split-off energies were typically 5% under the measured ones (in Carrier and Wei, arXiv:cond-mat/0403409), while its gaps are usually too narrow, and its spin splittings have had only one test against measurement (Sakano et al., arXiv:1205.3005)."}, "notes": ["The bands, and so the gap, were made self-consistent with spin–orbit coupling, with no atom moved.", "Coordinates of k are in the reciprocal axes of the conventional cell.", "The remaining notes are on the crystal's structure and ground state.", "The gap in r²SCAN is typically 20 to 30% too narrow, by our tests."], "values": {"r²SCAN_gap_without_the_coupling_eV": 1.62, "r²SCAN_gap_with_the_coupling_eV": 1.61, "valence_top_at": "zone-boundary point k = (0.5, 0.5, −0.5)", "conduction_bottom_at": "zone-boundary point k = (1, 0, 0)", "valence_spin_splitting_meV": 0, "valence_spin_splitting_coefficient_α_eV_Å": "under 0.05", "conduction_spin_splitting_meV": 0, "conduction_spin_splitting_coefficient_α_eV_Å": "under 0.05"}, "structure": {"cell": {"a": 18.97, "b": 3.665, "c": 4.106, "beta": 90.12}, "sites": [["V", "2a", 0, 0, 0], ["V", "2a", 0.3792, 0, 0.2065], ["W", "2a", 0.1899, 0, 0.0253], ["O", "2a", 0.0007, 0, 0.6157], ["O", "2a", 0.0908, 0, 0.0978], ["O", "2a", 0.1898, 0, 0.6051], ["O", "2a", 0.2884, 0, 0.1022], ["O", "2a", 0.3776, 0, 0.5907], ["O", "2a", 0.4807, 0, 0.0954], ["O", "2a", 0.6894, 0, 0.1147], ["O", "2a", 0.8981, 0, 0.1119]], "relaxed_in": "r²SCAN", "starting_structure": "a calculated one from the Alexandria database"}, "ground_state": {"method": "r²SCAN", "program": "dft", "energy_above_hull_meV_per_atom": 23, "magnetic_order": "none"}, "notes_on_the_results": {"notes": ["Without the coupling, neither edge is a threefold level that lies clear of the other bands, so no split-off energy is given.", "Spins at the valence edge: the band's two branches lie within 1 meV of each other. Near the zone-boundary point k = (0.5, 0.5, −0.5) they have no splitting that is linear in k, or one with a coefficient under 0.05 eV Å.", "Spins at the conduction edge: the band's two branches lie within 1 meV of each other. Near the zone-boundary point k = (1, 0, 0) they have no splitting that is linear in k, or one with a coefficient under 0.05 eV Å."]}, "run_times": {"this_property": ["r²SCAN+SOC single point with band energies (11 atoms, 60 k-points, with a search for the band edges): 74 s on 16 vCPUs (AMD EPYC)."]}}